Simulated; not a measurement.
{"step": "cyclo[CH2CHCHCHCHCH]* → C6H6* + H*", "abbreviations": {"C6H6": "benzene, C6H6"}, "face": "TiSi(210)", "about": "Part of a network of reactions for the thermal atomic layer deposition of TiSi on itself. The slab was cut from the crystal at rev-vdW-DF2's lattice (a = 6.520, b = 3.632, c = 4.994 Å), and is 8.2 Å thick, with its lowest 56% of atoms held and Si outermost. In rev-vdW-DF2 it had the lowest surface energy of 38 endings of 9 low-index faces that aren't polar, each in its smallest cell, at chemical potentials midway between those of the film's equilibria with its two neighbouring solids. In rev-vdW-DF2's tests of this slab with Cl, CO and an adatom, a finer k-mesh than the energies' moved an energy of adsorption by up to 0.005 eV (0.3%), a wider cell (where the site was the same) by 0.006 eV (0.4%), and more held layers by 0.03 eV (1.6%), where the percentages are of those energies' mean size.", "method": "Plane-wave PAW DFT in our DFT code. rev-vdW-DF2 made the structures and vibrations, from starts that learned potentials proposed, and r²SCAN+rVV10, optB88-vdW and RPBE are single points on those structures. optB88-vdW is close kin to rev-vdW-DF2, so their agreement shows little, and RPBE has no dispersion, so it binds large fragments too weakly. A star marks what is adsorbed. Each fragment is alone in its cell on a clean face, where a film that grows is crowded and rough. Energies are electronic, with no zero-point energy unless they say so. The slab is Ti32Si32, with its lowest 36 atoms held, in a cell of 0.97 nm² by 25 Å, with a dipole correction. Its k-mesh is 2×2 shifted for structures and 3×3 shifted for energies, which are extrapolated from a Gaussian smearing of 0.2 eV. Each energy had a search for lower electronic states. rev-vdW-DF2's also tested for a magnet, and the other methods have spin only where it found one. Wavenumbers are with the slab held still, so by the reduced mass the stretch of a bond to one of its atoms is too low, by up to about half where that atom is much the lighter. Reactants and products are each at their lowest found, and apart, from runs that aren't among those timed here. Atoms count as bonded within 1.22 times the sum of their covalent radii plus 0.1 Å, and hollows of different stacking aren't told apart.", "search": "The learned potential PET-MAD began 18 scans and 40 guesses with the bonds half made, and refined the lowest, which it also tried at 24 other places. Another learned potential climbed from 32 copies of the lowest tops. DFT tried 5 of the lowest paths, and a lower one may exist. Moves between sites and conformers are taken to be faster than the step. One calculator jumped between all these structures, which is the likely cause of any warning on its trajectory's energy.", "known_errors": ["Against 15 barriers of small molecules on Ru, Rh, Ir and NiAl, derived from measurements (three are those of functionals that match molecular beams, one of them RPBE), the mean absolute error was 0.41 eV (46% of the mean size) in rev-vdW-DF2, 0.50 (55%) in r²SCAN+rVV10, 0.35 (39%) in optB88-vdW and 0.16 (18%) in RPBE. On average rev-vdW-DF2 put the 7 from the gas 0.56 eV (77%) too low, the 5 splittings on the surface 0.29 eV (31%) too low and the 3 recombinations 0.28 eV (22%) too high. In rev-vdW-DF2, 29 differences between them of over 0.2 eV (0.87 on average) were 58% off, and 86% had the right sign. So rev-vdW-DF2 missed our pass mark (0.2 eV and 25%, with differences under 50% off and 85% right in sign). RPBE met it. Trends between faces are barely tested. No measured case had a halogen, a precursor or a large ligand, or was on Mo or a silicide.", "A random 162 steps were searched again on PET-MAD alone, about three times as hard and from another seed. In rev-vdW-DF2 its top was over 0.1 eV lower (about 14% of a typical barrier) in 24, and that much higher in 11. Only 10 of the lower ones were converged saddles that lead to the products, and those were at most 0.5 eV lower.", "As a test of the program alone, VASP made r²SCAN+rVV10 single points on the same structures for 1099 steps of smaller fragments without spin. Its barriers differed from our DFT code's by a mean 0.004 eV (0.6% of their mean size), and by at most 0.03."], "outcome": "The top is a saddle that was converged on DFT's forces, with a negative curvature along its mode. DFT relaxations from its two sides gave the structures before and after it. Those could stop at 0.05 eV/Å, so either may be a shelf and no true minimum.", "top_above_the_reactants_eV": {"rev-vdW-DF2": 0.51, "r²SCAN+rVV10": 0.5, "optB88-vdW": 0.39, "RPBE": 0.14, "range": "0.37 eV, 96% of their mean size (0.12 eV without RPBE)"}, "reaction_energy_eV": {"rev-vdW-DF2": -0.42, "r²SCAN+rVV10": -0.5, "optB88-vdW": -0.59, "RPBE": -0.89, "range": "0.47 eV, 78% of their mean size (0.17 eV without RPBE)", "signs": "agree"}, "rates": {"about": "By transition-state theory, at kT/h over the highest in free energy of the top and the two sides, with no tunnelling, diffusion or count of equivalent paths. Where two fragments meet, a constant is per site, and is to be multiplied by both coverages. The adsorbate's atoms vibrate harmonically on a rigid slab, with imaginary modes and those under 50 cm⁻¹ raised to that, which understates the entropy of what is loosely bound.", "°C": [200, 300, 400], "forward": {"rev-vdW-DF2_zero_point_change_to_the_top_eV": -0.12, "rev-vdW-DF2_prefactor_over_the_top_at_300_°C_per_s": "1.1e+14", "log10_rate_constant_per_s": {"rev-vdW-DF2": [9.8, 10.6, 11.2], "r²SCAN+rVV10": [9.8, 10.6, 11.2], "optB88-vdW": [11.0, 11.6, 12.0], "RPBE": [13.0, 13.1, 13.1], "range": [3.2, 2.5, 1.9], "range_without_RPBE": [1.2, 1.0, 0.8]}}, "backward": {"rev-vdW-DF2_zero_point_change_to_the_top_eV": -0.05, "rev-vdW-DF2_prefactor_over_the_top_at_300_°C_per_s": "1.8e+12", "log10_rate_constant_per_s": {"rev-vdW-DF2": [2.9, 4.5, 5.7], "r²SCAN+rVV10": [2.1, 3.9, 5.2], "optB88-vdW": [2.3, 4.1, 5.3], "RPBE": [1.1, 2.9, 4.2], "range": [1.8, 1.6, 1.5], "range_without_RPBE": [0.8, 0.6, 0.5]}}}, "in_rev-vdW-DF2": {"apart": {"cyclo[CH2CHCHCHCHCH]*": "C to 1 Ti (×3); C to 1 Si; C to 1 Si and 1 Ti", "C6H6*": "no bond to the slab", "H*": "H to 1 Si and 2 Ti"}, "along_the_path": {"before": {"eV_against_the_top_on_the_structures_mesh": -0.01, "parting_C7–H8_Å": 1.25, "bonded": "C to 1 Ti (×2); H to 1 Ti"}, "top": {"eV_against_the_top_on_the_structures_mesh": 0.0, "parting_C7–H8_Å": 1.37, "bonded": "C to 1 Ti (×2); H to 1 Ti"}, "after": {"eV_against_the_top_on_the_structures_mesh": -0.85, "parting_C7–H8_Å": 2.75, "bonded": "H to 2 Ti"}}, "at_the_top": {"bonds_to_the_slab_Å": {"C7–Ti(s)": [2.59], "H8–Ti(s)": [1.87], "C10–Ti(s)": [2.49]}, "own_bonds_Å": {"C1–C3": 1.42, "C3–C5": 1.37, "C5–C7": 1.46, "C7–H8": 1.37, "C7–C10": 1.46, "C1–C12": 1.38, "C10–C12": 1.42}, "bader_charge_e": -0.33, "bader_charges_e": {"C1": -0.03, "C3": -0.01, "C5": -0.04, "C7": -0.06, "C10": -0.18, "C12": -0.03}, "work_function_eV": {"clean": 4.59, "with_it": 4.14}, "d_band_centre_of_the_bonded_atoms_when_clean_eV": 0.99, "largest_move_of_a_slab_atom_Å": 0.23, "wavenumbers_cm-1": "458i 43 66 99 106 155 197 363 417 550 587 599 671 737 779 832 912 931 952 974 993 1005 1117 1146 1168 1185 1302 1331 1415 1431 1481 1532 1582 2959 3068 3072 3087 3093 3102", "structure_Å": "C1 0.00 0.00 3.13; H2 -1.03 0.08 3.48; C3 0.66 -1.25 3.12; H4 0.14 -2.14 3.47; C5 1.96 -1.37 2.70; H6 2.47 -2.33 2.75; C7 2.72 -0.21 2.22; H8 3.14 -0.56 0.97; H9 3.78 -0.18 2.54; C10 2.02 1.06 2.25; H11 2.60 1.98 2.23; C12 0.68 1.13 2.70; H13 0.19 2.10 2.73; Ti(s) 2.27 0.63 -0.19"}}, "run_times": ["a search for a fragment's poses with the learned potential PET-MAD (77 atoms): 453 s on 16 vCPUs (Intel Xeon).", "a search for a step's saddles with the learned potential PET-MAD (77 atoms): 441 s on 16 vCPUs (AMD EPYC).", "rev-vdW-DF2 search for a saddle and its ends in our DFT code, with the learned potential PET-MAD choosing the steps, 2 runs (77 atoms): 335 to 672 s each on 16 vCPUs (AMD EPYC, Intel Xeon).", "rev-vdW-DF2 relaxation of a slab in our DFT code (64 atoms): 52 s on 16 vCPUs (Intel Xeon).", "rev-vdW-DF2 single point on a slab in our DFT code, with a search for lower electronic states, 3 runs (64 to 77 atoms): 60 to 989 s each on 16 vCPUs (AMD EPYC, Intel Xeon).", "r²SCAN+rVV10 single point on a slab in our DFT code, with a search for lower electronic states, 2 runs (64 to 77 atoms): 108 to 346 s each on 16 vCPUs (AMD EPYC, Intel Xeon).", "optB88-vdW single point on a slab in our DFT code, with a search for lower electronic states, 2 runs (64 to 77 atoms): 35 to 72 s each on 16 vCPUs (AMD EPYC, Intel Xeon).", "RPBE single point on a slab in our DFT code, with a search for lower electronic states, 2 runs (64 to 77 atoms): 32 to 53 s each on 16 vCPUs (Intel Xeon).", "searches for saddles and their ends with a learned potential, and not DFT (77 atoms): 15 s on one shared H100.", "rev-vdW-DF2 force constants of an adsorbate by finite differences in our DFT code, 3 runs (77 atoms): 264 to 492 s each on 16 vCPUs (AMD EPYC, Intel Xeon)."]}